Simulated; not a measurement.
{"formula": "CsGdTe2", "space_group": "R-3m", "property": "magnetocrystalline anisotropy and orbital moments", "method": {"name": "r²SCAN with spin–orbit coupling, in the projected form, by second variation, and then self-consistently", "program": "dft", "known_error": "On insulators of Gd and Eu in our tests, the results that passed our checks missed the measured anisotropy by up to 0.4 meV for each such atom. r²SCAN has no unique form for spins that can tilt. On 60 random magnets with small cells, in the DFT code but with older PAW data and coarser k-meshes, the spin–orbit part in its multicollinear form, which we trust less, differed from the projected form's by a median of 21%, and had the other sign for 6."}, "notes": ["These values belong to the calculated collinear order, which may well not be the real one, and another order would have others.", "A half-filled f shell has next to no orbital moment, so its own anisotropy is small. In our tests on gadolinium and on compounds of it and of europium, the results that passed our checks missed the measured anisotropy by up to 0.4 meV for each such atom in insulators, in r²SCAN, and by up to 1.8 in metals, in PBEsol.", "The anisotropy is for 0 K, and includes the dipolar energy. We haven't tested the orbital moments against measurements.", "The remaining notes are on the crystal's structure and ground state.", "The gap in r²SCAN+rVV10 is typically 20 to 30% too narrow, by our tests.", "With spin–orbit coupling a gap in r²SCAN+rVV10 is usually too narrow, so it needn't be nearer the real one than the gap without.", "r²SCAN+rVV10 can choose the wrong magnetic order, or give one to a crystal that really has none."], "values": {"anisotropy_constant_MJ_per_m3": 0.25, "anisotropy_energy_meV_per_magnetic_atom": 0.25, "easy_axis": "[0.29 0.57 1]", "hard_axis": "[0.50 1 −0.01]", "direction_is_clear_of_the_known_error": false, "orbital_moments_μB": {"spins along [0.29 0.57 1]": {"Gd": 0.022}, "spins along a": {"Gd": 0.019}}}, "structure": {"cell": {"a": 4.541, "c": 26.573}, "sites": [["Cs", "3a", 0, 0, 0], ["Gd", "3b", 0, 0, 0.5], ["Te", "6c", 0, 0, 0.2309]], "relaxed_in": "r²SCAN+rVV10", "starting_structure": "a calculated one from the Alexandria database"}, "ground_state": {"method": "r²SCAN+rVV10", "program": "dft", "energy_above_hull_meV_per_atom": 0, "magnetic_order": "antiferromagnetic"}, "notes_on_the_results": {"notes": ["In the calculated order, spins are opposed in 2/3 of the Gd–Gd pairs at 4.54 Å. The real crystal's pattern can be another.", "Spin–orbit coupling is added to the collinear state by second variation, and then self-consistently. In r²SCAN the spin moments within atomic spheres are Gd ±7.03 μB. Without spin–orbit coupling, and on a rough k-mesh, the gap is about 1.8 eV. With the coupling, the narrowest in the self-consistent runs is 1.36 eV.", "The easiest direction comes out as [0.29 0.57 1]. Spins along a cost 0.250 meV per magnetic atom more, and along [0.50 1 −0.01], the hardest, 0.480. The barrier between the first two is K = 0.253 MJ/m³, to within about 0.004 from the k-points and their smearing. K is less than semilocal functionals can miss by for half-filled f shells, so which direction is easier isn't settled. The order has less symmetry than the crystal, and this is for the domain whose spins are reversed by the shortest step along [110] and kept by that along a.", "In meV per magnetic atom, the energy along a less that along [0.29 0.57 1] is made of +0.296 from spin–orbit coupling in second variation, −0.014 from making it self-consistent and −0.032 from the dipolar fields between the atoms (without a sample's shape). Half the change in each element's spin–orbit energy is Cs −0.002, Gd +0.178, Te +0.123. That splits what two elements cause together equally between them, and would add up to the first part if second order were exact.", "Orbital moments are means over a site's atoms, projected on orthogonalised (Löwdin) atomic orbitals, in second variation, and positive where parallel to the atom's spin.", "The dipolar part is summed over the spin density of the run without spin–orbit coupling. It leaves out each atom's field on itself, taking an atom to be all the points that lie nearest to it.", "In its projected form, r²SCAN sees the spin density only along the direction that is being tested, so a tilt of the spins away from that direction has no exchange field.", "The finest k-mesh has 240 points, with a smearing of 0.05 eV. The directions are compared by their free energies at that smearing. The PAW data and the cutoff, of 429 eV, are the defaults of the DFT code."]}, "run_times": {"this_property": ["r²SCAN single point (8 atoms, 30 k-points, spin-polarised): 5 s on 16 vCPUs (Intel Xeon).", "NumPy and SciPy, dipolar sum over the spin density: 2 s on 16 vCPUs (Intel Xeon).", "r²SCAN single point with force-theorem magnetic anisotropy, continued from the converged state, 2 runs (8 atoms, 30 k-points, spin-polarised): 11 s and 33 s (240-point k-mesh for the non-self-consistent bands) on 16 vCPUs (Intel Xeon).", "r²SCAN+SOC single point, 4 runs (8 atoms, 240 k-points, non-collinear): 37 to 41 s each on 16 vCPUs (Intel Xeon), summing to 2.6 min.", "Together these used 55 vCPU-minutes."]}}